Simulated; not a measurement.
{"title": "On amorphous HfOF₂, one Hf atom takes 3 NMe₂ in exchange for the surface's halide", "sort": "ligand exchange", "process": "A model of a step in thermal atomic layer etching. Materials and reagents are varied systematically, so this pair needn't be a known or workable etch.", "surface": "amorphous HfOF₂. The reacting atom is one of the top Hf atoms, chosen for its bonds to F. As prepared it has 6 F as neighbours, of which 1 F is terminal. But the starting surface here is a rebuilt form that a search found, 0.24 eV below the prepared one in r²SCAN+rVV10, in which the Hf atom has moved 2.1 Å and has 6 F and 1 O as neighbours.", "notation": "Each energy is that of its equation's right side less the left, so it's negative where energy is released. What isn't in square brackets is a gas. NMe₂ is dimethylamide.", "series": [{"series": "On fluorides and fluorinated surfaces, a metal atom takes 3 NMe₂ in exchange for the surface's halide", "what_changes": "the surface", "here": "amorphous HfOF₂"}, {"series": "On amorphous HfOF₂, one Hf atom takes 3 of an anionic ligand in exchange for the surface's halide", "what_changes": "the ligand", "here": "NMe₂"}, {"series": "On amorphous HfOF₂, one Hf atom takes one NMe₂ after another", "what_changes": "their number", "here": 3}], "method": {"slab": "The slab is the lowest of 16 melts that were quenched within about 25 ps by the learned potential PET-MAD with D3(BJ). Both its sides were relaxed in r²SCAN+rVV10 before its lowest atoms were held. For this record DFT relaxed all but the 36 held atoms of the slab's 104 (Hf₂₆O₂₆F₅₂), in a periodic cell of 11.80 by 11.80 Å at 90° (1.39 nm²) that is 32.5 Å high.", "dft": "Plane-wave PAW DFT in our DFT code, with a cutoff of 570 eV (around which the plane waves fade out), the Γ point alone, Gaussian smearing of 0.02 eV and a dipole correction. Each gas is one molecule in a box, at the same cutoff. Structures were converged on r²SCAN+rVV10's own forces, to 0.03 eV/Å unless a doubt says otherwise, by our optimiser, in which a learned potential only chooses the next point. Each energy is then a single point with a search for lower electronic states, magnetic ones included. The values in HSE06-D3(BJ), rev-vdW-DF2, RPBE and ωB97M-V are such single points on r²SCAN+rVV10's structures, and not those methods' own minima or saddles. RPBE has no dispersion term, so can put a state that dispersion binds, as it does a large adsorbed molecule, far too high.", "search": "Each changed surface was searched with the potential PET-MAD-S 1.6, learned from r²SCAN without spin, with D3(BJ) added, in 432 to 624 relaxations from random starts, short hot dynamics, ligands placed anew and hops of anions. Only forms in which every ligand is whole and bonded to the reacting atom, and no other metal atom has moved by over 1.6 Å, were counted. Those counts include a deeper search, from new starts and with more moves of anions, for the surface with 2 NMe₂ on its Hf atom and 2 F fewer, the surface with 3 NMe₂ on its Hf atom and 3 F fewer and the surface without its Hf atom and 4 F. The vacancy was also searched without the limit on moves, which gained 0.1 eV at most. More starts were then made from these states' forms and their relatives' (with other ligands, or more or fewer, on this slab or a like one), and most were first relaxed and ranked with a second learned potential. Such a start led DFT to the given form of [the starting surface], [the surface with 2 NMe₂ on its Hf atom and 2 F fewer] and [the surface with 3 NMe₂ on its Hf atom and 3 F fewer]. This record's counts and times leave out that ranking, and the starts that weren't kept. Molecules' shapes and spins were searched with the learned potential OrbMol-v2. DFT relaxed the lowest one or few of each, and its own lowest is given. A lower form may exist."}, "known_errors": ["This sort missed our check against the temperatures at which chlorosilanes and TiCl₄ begin to etch fluoride powders, which tests only an order. Over 17 cases, the energy of an atom's whole removal from one flat face in r²SCAN+rVV10 put 28 of 38 like pairs (74%) in the measured order, where the mark was 75% and chance gives 50%. Those cases rest on seven slabs, and no other ligand or sort of surface was tested.", "A search with twice the effort and another seed led DFT to a form of one of the changed surfaces over 0.1 eV lower in 11 of 46 repeated cases (by up to 1.33 eV). Those repeats were made without any deeper search. On halides, slabs with 1.5 to 2.1 times the atoms changed 12 cases' energies by 0.076 eV on average (2.1% of their mean size), and by at most 0.22. VASP, on the same structures and where it found the same total moments, changed 26 cases' energies by 0.035 eV on average (1.3% of their mean size), and by at most 0.18. A finer k-mesh changed 24 cases' energies by 0.007 eV on average (0.2% of their mean size), and by at most 0.08.", "With two or more ligands on the atom, one search alone can miss a far lower form. ", "Molecules and crystals passed our check of the changes between like cases, against measured or tabulated enthalpies, which include the vibrations that these energies lack. r²SCAN+rVV10's mean errors, with their shares of the enthalpies' mean size, were 0.17 eV (5%) for 19 sublimations of halides, 0.10 eV (9%) for 13 gaseous dimers and adducts, 0.31 eV (33%) for 9 gas reactions that each exchange two to four F for Cl (half of it from InF₃ alone) and 0.33 eV (35%) for 4 reactions that form gaseous acetylacetonates. In the first two groups its values mostly lie above the enthalpies. On r²SCAN+rVV10's structures the four shares were 4, 8, 50 and 52% in HSE06-D3(BJ); 11, 10, 39 and 46% in rev-vdW-DF2; 43, 42, 41 and 53% in RPBE; 4, 5, 35 and 24% in ωB97M-V.", "Energies are electronic ones, extrapolated to no smearing, with no zero-point, thermal or entropy terms and no spin–orbit coupling. They hold for this slab and coverage, and the slab's size wasn't varied for this case.", "These are differences between minima. No barrier was calculated, nor any decomposition of the ligands, and each gas is the one written molecule, though some would condense or form larger ones."], "doubts": ["An amorphous surface has many unlike sites, and this is one site of one small model."], "values": [{"quantity": "energy to take up the last ligand from its acid", "definition": "[the surface with 2 NMe₂ on its Hf atom and 2 F fewer] + HNMe₂ → [the surface with 3 NMe₂ on its Hf atom and 3 F fewer] + HF", "eV": {"r²SCAN+rVV10": 1.34, "HSE06-D3(BJ)": 1.21, "rev-vdW-DF2": 1.26, "RPBE": 1.73, "ωB97M-V": 1.27}, "agreement": "The 4 methods with dispersion agree on the sign, and span 0.13 eV, or 10% of r²SCAN+rVV10's value. RPBE, without dispersion, has the same sign as r²SCAN+rVV10."}, {"quantity": "energy for the atom to leave with its ligands", "definition": "[the surface with 3 NMe₂ on its Hf atom and 3 F fewer] → [the surface without its Hf atom and 4 F] + HfF(NMe₂)₃", "eV": {"r²SCAN+rVV10": 4.02, "HSE06-D3(BJ)": 3.65, "rev-vdW-DF2": 3.09, "RPBE": -0.21, "ωB97M-V": 4.27}, "agreement": "The 4 methods with dispersion agree on the sign, and span 1.18 eV, or 29% of r²SCAN+rVV10's value. RPBE, without dispersion, has the opposite sign to r²SCAN+rVV10."}, {"quantity": "energy for the atom to leave as its plain halide", "definition": "[the starting surface] → [the surface without its Hf atom and 4 F] + HfF₄", "eV": {"r²SCAN+rVV10": 3.19, "HSE06-D3(BJ)": 2.64, "rev-vdW-DF2": 2.25, "ωB97M-V": 3.29}}, {"quantity": "energy of the whole removal from this site", "definition": "[the starting surface] + 3 HNMe₂ → [the surface without its Hf atom and 4 F] + HfF(NMe₂)₃ + 3 HF", "eV": {"r²SCAN+rVV10": 6.64, "HSE06-D3(BJ)": 5.91, "rev-vdW-DF2": 5.55, "ωB97M-V": 6.72}}, {"quantity": "energy to take up the last ligand from another reagent", "definition": "[the surface with 2 NMe₂ on its Hf atom and 2 F fewer] + Ga(NMe₂)₃ → [the surface with 3 NMe₂ on its Hf atom and 3 F fewer] + GaF(NMe₂)₂", "eV": {"r²SCAN+rVV10": 0.61, "HSE06-D3(BJ)": 0.53, "rev-vdW-DF2": 0.57, "RPBE": 0.82, "ωB97M-V": 0.57}, "agreement": "The 4 methods with dispersion agree on the sign, and span 0.08 eV, or 13% of r²SCAN+rVV10's value. RPBE, without dispersion, has the same sign as r²SCAN+rVV10."}, {"quantity": "energy of the whole removal from this site by that reagent", "definition": "[the starting surface] + 3 Ga(NMe₂)₃ → [the surface without its Hf atom and 4 F] + HfF(NMe₂)₃ + 3 GaF(NMe₂)₂", "eV": {"r²SCAN+rVV10": 4.43, "HSE06-D3(BJ)": 3.87, "rev-vdW-DF2": 3.48, "ωB97M-V": 4.62}}], "notes": ["With 2 NMe₂, 1 of the surface's own F has gone to a new site, and that state's energy includes this, on which the methods can differ much.", "With 3 NMe₂, 1 of the surface's own F has gone to a new site, and that state's energy includes this, on which the methods can differ much."], "states": {"about": "All of these are r²SCAN+rVV10's, unless a key names another method. An atom's number is its place in the cell, and a bonded neighbour is any atom within about 1.3 times the sum of the covalent radii. A slab's gap and edges are those of the whole thin slab at its k-points, surface states and underside included, so they aren't the material's own. Where a molecule has no bound empty level, its LUMO is a state of its box. The dipole is the whole cell's, and is positive where its positive end is on top. Numbers differ from state to state. Positions are those of the reacting atom, its ligands and their bonded neighbours, or of the atoms around a vacancy, with the vacuum along +z.", "each": [{"state": "the starting surface", "formula": "Hf₂₆O₂₆F₅₂", "other_starts_relaxed_by_dft_lie_higher_by_eV": [0.24], "bonded_neighbours_Å": {"Hf59": "F48 1.88, F13 2.02, F25 2.12, F28 2.12, F46 2.13, F42 2.18, O89 2.20"}, "bonds_that_tie_it_to_the_surface_Å": {"Hf59": [2.02, 2.12, 2.12, 2.13, 2.18, 2.2]}, "bader_charges_e": {"Hf59": 2.86}, "gap_eV": {"r²SCAN+rVV10": 4.99, "HSE06-D3(BJ)": 6.2}, "band_edges_from_the_vacuum_eV": {"r²SCAN+rVV10": {"highest_filled": -8.75, "lowest_empty": -3.75}, "HSE06-D3(BJ)": {"highest_filled": -9.54, "lowest_empty": -3.34}}, "dipole_e_Å": -0.16, "positions_Å": "F13 4.50 -0.51 15.27; F25 7.27 -3.07 15.65; F28 6.74 0.88 15.06; F42 4.94 -2.58 16.37; F46 8.11 -1.32 14.35; F48 6.92 -0.79 17.37; Hf59 6.40 -1.14 15.60; O89 5.67 -2.30 13.86"}, {"state": "the surface with 2 NMe₂ on its Hf atom and 2 F fewer", "formula": "Hf₂₆C₄H₁₂N₂O₂₆F₅₀", "other_starts_relaxed_by_dft_lie_higher_by_eV": [0.33, 0.47, 0.75, 0.76, 0.9, 1.25, 1.35], "bonded_neighbours_Å": {"Hf57": "F46 1.91, F13 2.01, F25 2.12, O87 2.12, N112 2.24, N103 2.27"}, "bonds_that_tie_it_to_the_surface_Å": {"Hf57": [2.01, 2.12, 2.12]}, "ligands'_bonds_to_metal_atoms_Å": ["NMe₂: N103–Hf51 2.21, N103–Hf57 2.27", "NMe₂: N112–Hf57 2.24, N112–Hf64 2.30"], "rise_from_its_starting_place_Å": -0.06, "bader_charges_e": {"Hf57": 2.71, "N103": -1.29, "N112": -1.28, "sum over the ligands": -1.03}, "gap_eV": {"r²SCAN+rVV10": 4.07, "HSE06-D3(BJ)": 5.23}, "dipole_e_Å": 0.37}, {"state": "the surface with 3 NMe₂ on its Hf atom and 3 F fewer", "formula": "Hf₂₆C₆H₁₈N₃O₂₆F₄₉", "other_starts_relaxed_by_dft_lie_higher_by_eV": [0.18, 0.24, 0.35, 0.87, 0.87, 1.27, 1.31], "bonded_neighbours_Å": {"Hf56": "F13 2.01, F25 2.12, N120 2.02, N111 2.30, N102 2.31, O86 2.19"}, "bonds_that_tie_it_to_the_surface_Å": {"Hf56": [2.01, 2.12, 2.19]}, "ligands'_bonds_to_metal_atoms_Å": ["NMe₂: N102–Hf50 2.19, N102–Hf56 2.31", "NMe₂: N111–Hf56 2.30, N111–Hf63 2.30", "NMe₂: N120–Hf56 2.02"], "rise_from_its_starting_place_Å": 0.15, "bader_charges_e": {"Hf56": 2.61, "N102": -1.29, "N111": -1.26, "N120": -1.25, "sum over the ligands": -1.59}, "gap_eV": {"r²SCAN+rVV10": 3.29, "HSE06-D3(BJ)": 4.38}, "band_edges_from_the_vacuum_eV": {"r²SCAN+rVV10": {"highest_filled": -5.62, "lowest_empty": -2.33}, "HSE06-D3(BJ)": {"highest_filled": -6.24, "lowest_empty": -1.85}}, "dipole_e_Å": 0.78, "positions_Å": "F13 4.45 -0.51 15.46; F25 8.13 -1.87 14.92; Hf50 3.65 -2.56 14.78; Hf56 6.35 -1.10 15.75; Hf63 6.40 2.04 13.36; O86 5.78 -2.30 14.00; N102 4.99 -2.82 16.49; C103 4.30 -2.64 17.78; C104 5.82 -4.03 16.58; H105 3.78 -1.68 17.82; H106 5.01 -2.69 18.60; H107 3.56 -3.44 17.93; H108 6.25 -4.29 15.61; H109 6.63 -3.90 17.30; H110 5.23 -4.90 16.87; N111 6.90 1.10 15.40; C112 8.38 1.12 15.66; C113 6.30 1.91 16.51; H114 8.60 0.62 16.60; H115 8.75 2.15 15.74; H116 8.91 0.62 14.86; H117 6.45 2.98 16.35; H118 6.80 1.65 17.45; H119 5.23 1.72 16.60; N120 7.21 -1.16 17.58; C121 6.60 -0.54 18.74; C122 8.45 -1.82 17.95; H123 5.63 -0.10 18.50; H124 7.24 0.25 19.15; H125 6.43 -1.28 19.54; H126 8.90 -2.34 17.10; H127 8.28 -2.56 18.74; H128 9.19 -1.10 18.32"}, {"state": "HNMe₂", "formula": "C₂H₇N", "bonded_neighbours_Å": {"H1": "N2 1.01"}, "bader_charges_e": {"H1": 0.34, "N2": -1.03}}, {"state": "HF", "formula": "HF", "bonded_neighbours_Å": {"H1": "F2 0.92"}, "bader_charges_e": {"H1": 0.72, "F2": -0.72}}, {"state": "the surface without its Hf atom and 4 F", "formula": "Hf₂₅O₂₆F₄₈", "other_starts_relaxed_by_dft_lie_higher_by_eV": [0.02, 0.18, 0.25, 0.31], "bonded_neighbours_Å": {"O84": "Hf52 2.00, Hf49 2.10, Hf50 2.25", "F23": "Hf49 1.91", "Hf52": "F45 1.90, F11 2.25, O84 2.00, O91 2.01, O81 2.18, O86 2.30", "F26": "Hf61 1.88", "Hf49": "F23 1.91, F5 2.12, O99 2.01, O85 2.07, O84 2.10, O98 2.19", "Hf61": "F26 1.88, F47 2.04, F34 2.06, F6 2.07, F33 2.09, F9 2.13, F17 2.20", "F44": "Hf70 1.89", "Hf54": "O81 2.01, O96 2.01, O99 2.02, O94 2.08, F24 2.04, F36 2.16"}, "gap_eV": {"r²SCAN+rVV10": 5.14, "HSE06-D3(BJ)": 6.32}, "dipole_e_Å": -0.27, "positions_Å": "F23 4.69 -2.60 16.43; F26 7.35 1.70 15.04; F44 -0.54 -2.48 16.90; Hf49 3.75 -2.59 14.77; Hf52 7.45 -3.10 13.52; Hf54 4.78 -5.40 12.50; Hf61 6.44 1.83 13.40; O84 5.61 -2.37 13.82"}, {"state": "HfF(NMe₂)₃", "formula": "HfC₆H₁₈N₃F", "bonded_neighbours_Å": {"Hf1": "F2 1.93, N3 2.02, N21 2.02, N12 2.02"}, "bader_charges_e": {"Hf1": 2.47, "F2": -0.75, "N3": -1.27, "N12": -1.27, "N21": -1.27}, "homo_lumo_gap_eV": {"r²SCAN+rVV10": 4.82, "HSE06-D3(BJ)": 5.19}, "positions_Å": "Hf1 9.90 9.03 9.79; F2 10.90 7.63 8.92; N3 8.02 8.43 10.21; C4 7.94 7.15 10.89; C5 6.72 8.98 9.92; H6 7.41 6.40 10.29; H7 7.43 7.22 11.86; H8 8.95 6.75 11.08; H9 6.13 9.15 10.84; H10 6.13 8.31 9.28; H11 6.82 9.94 9.41; N12 10.77 9.58 11.52; C13 12.20 9.84 11.42; C14 10.29 9.68 12.88; H15 12.54 9.74 10.38; H16 12.79 9.15 12.03; H17 12.44 10.87 11.74; H18 9.22 9.46 12.92; H19 10.81 8.98 13.55; H20 10.44 10.69 13.29; N21 9.77 10.67 8.62; C22 10.09 12.06 8.83; C23 9.35 10.40 7.26; H24 9.22 12.71 8.65; H25 10.90 12.40 8.16; H26 10.42 12.22 9.86; H27 10.12 10.66 6.53; H28 8.43 10.95 7.00; H29 9.13 9.33 7.12"}, {"state": "HfF₄", "formula": "HfF₄", "bonded_neighbours_Å": {"Hf1": "F5 1.89, F2 1.89, F4 1.89, F3 1.89"}, "bader_charges_e": {"Hf1": 2.78, "F5": -0.69}}, {"state": "Ga(NMe₂)₃", "formula": "GaC₆H₁₈N₃", "bonded_neighbours_Å": {"Ga1": "N11 1.81, N20 1.81, N2 1.81"}, "bader_charges_e": {"Ga1": 1.65, "N20": -1.27}}, {"state": "GaF(NMe₂)₂", "formula": "GaC₄H₁₂N₂F", "bonded_neighbours_Å": {"Ga1": "F2 1.76, N3 1.79, N12 1.79"}, "bader_charges_e": {"Ga1": 1.75, "F2": -0.75, "N12": -1.28}}]}, "run_times": ["r²SCAN+rVV10 relaxation in our DFT code, with the learned potential PET-MAD choosing the steps, 30 runs (99 to 128 atoms): 48 to 529 s each on 16 vCPUs (AMD EPYC, AMD EPYC 9755, Intel Xeon, Intel Xeon 6975P-C).", "r²SCAN+rVV10 single point in our DFT code, with a search for lower electronic states, 30 runs (99 to 128 atoms): 113 to 410 s each on 16 vCPUs (AMD EPYC, AMD EPYC 9755, Intel Xeon, Intel Xeon 6975P-C, Intel Xeon Platinum 8488C).", "search for low forms with the learned potential PET-MAD and D3(BJ), 9 runs (99 to 128 atoms): 1,331 to 5,327 s each on 16 vCPUs (AMD EPYC, Intel Xeon).", "search for low forms with the learned potential PET-MAD and D3(BJ) (104 atoms): 1,740 s on 32 vCPUs (AMD EPYC).", "rev-vdW-DF2 single point in our DFT code, with a search for lower electronic states, 5 runs (99 to 128 atoms): 53 to 161 s each on 16 vCPUs (AMD EPYC, AMD EPYC 9755).", "RPBE single point in our DFT code, with a search for lower electronic states, 5 runs (99 to 128 atoms): 50 to 140 s each on 16 vCPUs (AMD EPYC, AMD EPYC 9755, Intel Xeon).", "HSE06-D3(BJ) single point in our DFT code, with a search for lower electronic states, 3 runs (104 to 128 atoms): 24 to 30 s each on one H100.", "ωB97M-V single point in our DFT code, with a search for lower electronic states, 3 runs (104 to 128 atoms): 55 to 75 s each on one H100.", "search for a molecule's low forms with the learned potential OrbMol-v2, 6 runs (2 to 29 atoms): 16 to 224 s each on 8 vCPUs (AMD EPYC, Intel Xeon).", "r²SCAN+rVV10 relaxation of a molecule in our DFT code, with the learned potential OrbMol-v2 choosing the steps, 6 runs (2 to 29 atoms): 12 to 104 s each on 16 vCPUs (AMD EPYC).", "r²SCAN+rVV10 single point of a molecule in our DFT code, with a search for lower electronic states, 3 runs (2 to 10 atoms): 32 to 57 s each on 8 vCPUs (AMD EPYC).", "rev-vdW-DF2 single point of a molecule in our DFT code, with a search for lower electronic states, 3 runs (2 to 10 atoms): 18 to 26 s each on 8 vCPUs (AMD EPYC).", "RPBE single point of a molecule in our DFT code, with a search for lower electronic states, 3 runs (2 to 10 atoms): 9 to 13 s each on 8 vCPUs (AMD EPYC).", "HSE06-D3(BJ) single point of a molecule in our DFT code, with a search for lower electronic states, 2 runs (2 to 10 atoms): 19 to 29 s each on 8 vCPUs (AMD EPYC).", "ωB97M-V single point of a molecule in our DFT code, with a search for lower electronic states, 2 runs (2 to 10 atoms): 66 to 83 s each on 8 vCPUs (AMD EPYC).", "HSE06-D3(BJ) single point in our DFT code, with a search for lower electronic states, 2 runs (99 atoms): 599 to 848 s each on 16 vCPUs (AMD EPYC, Intel Xeon).", "ωB97M-V single point in our DFT code, with a search for lower electronic states, 2 runs (99 atoms): 1,665 to 1,842 s each on 16 vCPUs (AMD EPYC).", "r²SCAN+rVV10 single point of a molecule in our DFT code, with a search for lower electronic states, 3 runs (20 to 29 atoms): 36 to 203 s each on 16 vCPUs (AMD EPYC, Intel Xeon).", "rev-vdW-DF2 single point of a molecule in our DFT code, with a search for lower electronic states, 3 runs (20 to 29 atoms): 24 to 49 s each on 16 vCPUs (AMD EPYC).", "RPBE single point of a molecule in our DFT code, with a search for lower electronic states, 3 runs (20 to 29 atoms): 15 to 23 s each on 16 vCPUs (AMD EPYC).", "HSE06-D3(BJ) single point of a molecule in our DFT code, with a search for lower electronic states, 4 runs (5 to 29 atoms): 11 to 19 s each on one H200.", "ωB97M-V single point of a molecule in our DFT code, with a search for lower electronic states, 3 runs (20 to 29 atoms): 17 to 29 s each on one H200.", "ωB97M-V single point of a molecule in our DFT code, with a search for lower electronic states (5 atoms): 17 s on one H100."]}